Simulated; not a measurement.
{"formula": "Na2YbMoO4(PO4)", "space_group": "Ibca", "property": "lattice thermal conductivity", "of": {"temperature_K": 600}, "method": {"name": "the phonons' Boltzmann equation by relaxation times, with three-phonon and isotope scattering but none by spins, and wave-like tunnelling between branches, on forces from r²SCAN", "program": "The DFT code and phono3py 4.13, with our own scripts for the force constants", "known_error": "In our tests near 300 K, some in PBEsol, crystals that were too anharmonic for this method or had imaginary modes came out at 0.3 to 4 times the measured value."}, "notes": ["The crystal is taken as perfectly ordered, and any mixing of its elements on one kind of site, as in a solid solution, would usually lower the conductivity, and greatly if their masses differ widely.", "The forces are those of the ferromagnetic state that was calculated, at 0 K. Heat that the spins carry is left out, and so is their scattering of phonons. That scattering would lower the lattice's part, above all where the spins are disordered. In our test at 300 K, MnF₂, MnO and MnTe, and NiO and Fe₂O₃ with a U, came out at 0.7 to 1.4 times their measured conductivities, but Cr₂O₃ at 3.4 times.", "Wavevectors q are in the reciprocal axes of the conventional cell.", "The values leave out spin–orbit coupling.", "The remaining notes are on the crystal's structure and ground state.", "r²SCAN binds trivalent Yb too weakly, by about 0.6 eV for each Yb atom beyond its usual error, and divalent YbCl₂ by 0.4, in our tests against measurement. It also puts Yb's filled 4f levels too high, which narrows the gap of a compound of divalent Yb or closes it.", "Beside the open 4f shell of trivalent Ce, Eu or Yb, the gap in r²SCAN usually opens at the 4f levels, and was 4 to 8 times too narrow in our tests on five oxides.", "With spin–orbit coupling a gap in r²SCAN is usually too narrow, so it needn't be nearer the real one than the gap without.", "r²SCAN can choose the wrong magnetic order, or give one to a crystal that really has none."], "caution": "Some of these results are doubtful; see the notes after them.", "structure": {"cell": {"a": 6.806, "b": 12.002, "c": 17.918}, "sites": [["Na", "16f", 0.0085, 0.0577, 0.1535], ["Yb", "8d", 0.25, 0.3217, 0], ["Mo", "8e", 0, 0.25, 0.3231], ["P", "8d", 0.25, 0.0686, 0], ["O", "16f", 0.0422, 0.1302, 0.7694], ["O", "16f", 0.0737, 0.1487, 0.0079], ["O", "16f", 0.2116, 0.2256, 0.3797], ["O", "16f", 0.2375, 0.0078, 0.5684]], "relaxed_in": "r²SCAN", "starting_structure": "a calculated one from the Materials Project"}, "values": {"conductivity_W_per_m_K": null}, "ground_state": {"method": "r²SCAN", "program": "dft", "energy_above_hull_meV_per_atom": 14, "magnetic_order": "ferromagnetic", "kind_of_order_is_decided_in_this_method": false}, "notes_on_the_results": {"notes": ["The conductivity isn't settled, since the fitted force constants give imaginary phonons, among them one of 11i cm⁻¹ at q = (1/3, 0, 1) (in the Brillouin zone of Ibca), with 54% of its kinetic energy on Na, 20% on Mo and 19% on O, so the crystal may be unstable at 0 K in this method, though the error from the fit or the k-points can be as large in a soft mode.", "With the imaginary modes simply left out, phono3py gives 1.1 W/(m K) at 600 K, as a mean over directions, with principal values from 1.1 to 1.2. That is by relaxation times and tunnelling, and without four-phonon scattering. It may be far off, and counts as no value. In our test in DFT, five real crystals with modes of up to 110i cm⁻¹ came out at 0.3 to 1.9 times their measured conductivities.", "Its stability wasn't tested further by a spectrum from frozen waves.", "The remaining notes are on the crystal's structure and ground state.", "The magnetic order is undecided, since the lowest states are too close to rank with confidence.", "The ground state's band edges weren't searched for again with spin–orbit coupling, so its gap with that may be too wide."]}, "run_times": {"this_property": ["Drawing of randomly displaced supercells: 4 s on 4 vCPUs (Intel Xeon).", "r²SCAN single point, 40 runs (spin-polarised): from 1.9 min (156 atoms, 4 k-points) to 17 min (260 atoms, 2×2×2 k-mesh) on 16 vCPUs (Intel Xeon), summing to 4.0 h.", "PBEsol+U single point, 2 runs (52 atoms, 16 k-points, spin-polarised): 2.1 to 5.6 min each on 4 vCPUs (Intel Xeon).", "PBEsol+U single point (52 atoms, 72 k-points, spin-polarised): 91 s on 16 vCPUs (Intel Xeon).", "PBEsol+U search for the lowest filling of the orbitals (52 atoms, 9 k-points, spin-polarised, light settings): 9.4 min on 16 vCPUs (Intel Xeon).", "PBEsol+U relaxation (52 atoms, 16 k-points, spin-polarised, 7 steps): 5.1 min on 16 vCPUs (Intel Xeon).", "PBEsol+U single point with band energies, 2 runs (52 atoms, 72 k-points, spin-polarised): 2.6 min (bands at 11 k-points) and 3.4 min (bands at 37 k-points) on 16 vCPUs (Intel Xeon).", "PBEsol+U DFPT permittivity and Born charges with their ground state (52 atoms, 24 k-points, spin-polarised): 69 min on 16 vCPUs (Intel Xeon).", "phono3py, harmonic phonons, after a fit of force constants to given forces (52 atoms, 90 q-points): 3.7 min on 16 vCPUs (AMD EPYC).", "phono3py, phonon Boltzmann transport by relaxation times with three-phonon scattering, after a fit of force constants to given forces (52 atoms, 90 q-points): 8.9 min on 16 vCPUs (AMD EPYC).", "Together these used 92 vCPU-hours."]}}